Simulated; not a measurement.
{"formula": "C4H18B12", "space_group": "C2/c", "property": "effective masses", "method": {"name": "r²SCAN+rVV10 without spin–orbit coupling or phonons, as the bare bands' conductivity masses, averaged over each edge's carriers at 300 K", "program": "The DFT code and BoltzTraP2 26.3.1"}, "notes": ["A carrier's mass is the harmonic mean over directions.", "The distance to the next band is the least at one k-point, among the states within 0.1 eV of the edge.", "Values are capped at 50 mₑ. A heavier mass is only rough, and the interpolation's noise can make it far too light.", "Coordinates of k are in the reciprocal axes of the conventional cell.", "The remaining notes are on the crystal's structure and ground state.", "In a crystal of molecules, the gap in r²SCAN+rVV10 was typically 35 to 45% narrower than by G₀W₀ in our tests."], "structure": {"cell": {"a": 14.534, "b": 7.452, "c": 11.58, "beta": 114.41}, "sites": [["C", "8f", 0.101, 0.0751, 0.3068], ["C", "8f", 0.1883, 0.0545, 0.8683], ["H", "8f", -0.0014, 0.1286, 0.6255], ["H", "8f", 0.0853, 0.4929, 0.1125], ["H", "8f", 0.1016, 0.2209, 0.5094], ["H", "8f", 0.0968, 0.4154, 0.8779], ["H", "8f", 0.1334, 0.1205, 0.1144], ["H", "8f", 0.2092, 0.0612, 0.9702], ["H", "8f", 0.1664, 0.1887, 0.8291], ["H", "8f", 0.2262, 0.3084, 0.3643], ["H", "8f", 0.254, -0.0103, 0.3537], ["B", "8f", 0.0005, 0.0118, 0.1739], ["B", "8f", 0.0544, 0.2354, 0.3985], ["B", "8f", 0.0564, 0.4543, 0.3202], ["B", "8f", 0.0568, 0.3971, 0.1729], ["B", "8f", 0.0835, 0.8277, 0.667], ["B", "8f", 0.1374, 0.2881, 0.3125]], "relaxed_in": "r²SCAN+rVV10", "starting_structure": "a measured one from the Crystallography Open Database"}, "values": {"electron_mass_mₑ": 8.4, "electron_masses_by_direction_mₑ": {"along c": 5.6, "along b": 9.4, "normal to the bc plane": 14}, "electron_density_of_states_mass_mₑ": 8.3, "effective_density_of_conduction_states_at_300_K_per_cm3": 6e+20, "conduction_bottom_at": "near k = (0.56, 0, −0.17)", "distance_to_the_next_conduction_band_eV": 0.0, "hole_mass_mₑ": 6.5, "hole_masses_by_direction_mₑ": {"along b": 3.8, "at 3° from c": 5.6, "at 3° from the normal to the bc plane": "over 50"}, "hole_density_of_states_mass_mₑ": 7.7, "effective_density_of_valence_states_at_300_K_per_cm3": 5.4e+20, "valence_top_at": "zone-boundary point k = (0.5, 0.5, 0)", "distance_to_the_next_valence_band_eV": 0.0}, "ground_state": {"method": "r²SCAN+rVV10", "program": "dft", "energy_above_hull_meV_per_atom": 48, "magnetic_order": "none"}, "notes_on_the_results": {"notes": ["Holes, whose edge lies at the zone-boundary point k = (0.5, 0.5, 0): 3.83 mₑ along b, 5.58 at 3° from c and 50 at 3° from the normal to the bc plane, with a harmonic mean of 6.52. Their density-of-states mass, with all bands and valleys, is 7.75 mₑ. At the edge's own wavevector, the next band lies 0.10 eV lower. Among the states within 0.1 eV of the edge, that vertical distance falls to zero.", "The remaining notes are on the crystal's structure and ground state.", "Its volume ends 8% smaller than in the measured structure from which it began. The calculation leaves out thermal and zero-point expansion."], "on_the_method": {"known_error": "We have no test on crystals of molecules or on bands as narrow as its electrons' and holes', whose masses depend strongly on the functional, and whose real carriers often hop as small polarons."}}, "run_times": {"this_property": ["r²SCAN+rVV10 single point with band energies, 6 runs (68 atoms, 18 k-points): from 7 s (bands at 1 k-point) to 51 s (bands at 320 k-points) on 16 vCPUs (AMD EPYC), summing to 2.9 min.", "BoltzTraP2, band interpolation and Boltzmann transport (68 atoms, 7 bands, 324 irreducible k-points): 5 s on 4 vCPUs (Intel Xeon).", "Together these used 47 vCPU-minutes."]}}